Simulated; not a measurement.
{"material": "amorphous SiO₂/largely crystalline HfO₂ with an oxide layer of 75% Te and 25% Sr", "family": "dipole layers between amorphous silica and largely crystalline hafnia", "design": {"dopant": "Sr", "codopant": "Te", "share": 75}, "added_cations_1e14_per_cm2": {"Sr": 1.81, "Te": 5.44}, "method": "Learned potentials made this structure. NEP89 quenched the two films, and PET-MAD relaxed them, and then, with every mass set to 25 u, melted the middle of the stack at 5000 K, held it at 3200 K for 4.5 ps, cooled it to 1400 K in 9 ps and then to 100 K, and relaxed it. r²SCAN at 500 eV (PAW, Γ point, dipole correction) then relaxed it for up to 12 steps, towards 0.12 eV/Å. Atoms tagged 0 stayed where the potentials put them, and those tagged 2 moved as one body. The undoped stacks' and crystalline oxides' values were calculated beforehand in the DFT code, with the same PAW files. A threshold shift is the vacuum step of a blank, which is the same stack with a layer of HfO₂, less this stack's.", "check_against_measurements": "This method missed its check: for six elements, differences between mean shifts were 0.32 V off, where 0.25 was allowed and predicting no change gives 0.44. That supports a large change's direction, and not its size. The other quantities are unchecked. Measured with Sr alone, in other stacks: the most negative of five caps of unknown dose (Kirsch et al., Applied Physics Letters, 2008), whose shifts were 0.25 to 0.6 V in size (Sivasubramani et al., VLSI Symposium 2007). No measured shift was compared for Te.", "limits": "There is no silicon channel, gate metal or fixed charge, and the layer was put at the interface by hand. The potentials have no explicit long-range electrostatics. PET-MAD's energies favour large dipoles more than r²SCAN's do, so it probably exaggerates differences between layers. The slab's free faces can set its gap. The melt's height is fixed by an assumed volume for each oxide, which the added thickness mostly repeats.", "note": "This is one small glass. Its step scatters from glass to glass by 0.6 to 1.2 V, depending on the layer, so only the mean of many is a prediction. A state's shares are as the DFT code divides it among the atoms, and another division would give other shares.", "zero_of_the_shifts": "The blank only adds HfO₂ to HfO₂, which should shift nothing, yet its vacuum step lies 0.26 ± 0.05 V from that of the stack with no layer, for an unknown cause. So the zero of these shifts is unsure by about that much, and those from the blank were mostly more negative than the measured ones.", "threshold_shift_of_all_cells_V": {"mean": -0.873, "standard_error": 0.079, "cells": 127, "mean_from_the_stack_with_no_layer": -0.61}, "r2SCAN": {"vacuum_step_hafnia_less_silica_eV": -1.901, "slab_gap_eV": 2.978, "highest_filled_state_shares": {"O": 0.94, "Si": 0.05, "Hf": 0.0, "Te": 0.0, "Sr": 0.01}, "lowest_empty_state_shares": {"O": 0.43, "Si": 0.01, "Hf": 0.06, "Te": 0.5, "Sr": 0.0}, "threshold_shift_V": -0.098, "largest_force_left_eV_per_angstrom": 0.1, "dopants": {"Sr": {"effective_coordination_number": 5.39, "oxygen_bond_angstrom": 2.524, "share_of_its_oxygens_on_Si": 0.4, "share_of_its_oxygens_on_Hf": 0.4}, "Te": {"effective_coordination_number": 3.45, "oxygen_bond_angstrom": 1.933, "share_of_its_oxygens_on_Si": 0.05, "share_of_its_oxygens_on_Hf": 0.68}}, "Si_O_Si_bridges": 46, "oxygens_on_one_Si": 4, "O_O_bonds": 0}, "HSE06_on_that_structure": {"vacuum_step_hafnia_less_silica_eV": -2.021, "slab_gap_eV": 4.041}, "structure_from_the_learned_potentials": {"cell_angstrom": [10.5, 10.5, 30.0], "elements": "O O O O Si O O Si O O O Si O O Si O O Si O O O O O O O O O O Si O Si O Si O O Si O Si O O O O Si O Si O O Si O O Si Si Si O O Si O O O O O Si Si O Si Si O Si Si Si O O O O O O O O O O O Hf Hf O Hf Hf O O O O O O O O O O O O O Hf O Hf O Hf O O O Hf O O O O Hf O O O O O Hf O Hf O Hf Hf Hf Hf Hf Hf Hf Hf O O O Hf Hf O O Hf O O O Hf O Hf O O Te Te O O O O O Sr Te O O Te O Te O Te O Sr O O", "tags": "1011110101001111001100110100100110001000100101010101011100000001010010011121111122212121112221212222221212111222111122121121111121221222222211121111111111111111111111", "positions_angstrom": [[1.284, 1.926, 10.0], [8.316, 8.392, 5.525], [4.977, 3.832, 11.836], [1.198, 0.262, 12.097], [1.397, 1.806, 11.614], [8.314, 3.216, 12.65], [6.318, 6.711, 5.346], [4.325, 2.378, 11.614], [1.421, 1.264, 5.6], [6.791, 1.058, 9.929], [6.534, 1.057, 6.025], [5.37, 5.598, 6.038], [4.974, 9.907, 10.711], [4.341, 4.969, 9.543], [7.89, 0.177, 10.755], [0.24, 2.757, 12.221], [9.181, 1.003, 5.666], [1.27, 0.757, 8.897], [7.187, 10.26, 12.174], [9.12, 1.186, 10.98], [0.269, 9.429, 5.801], [5.67, 9.144, 5.833], [9.509, 6.248, 12.738], [3.159, 7.258, 9.398], [2.613, 5.385, 7.641], [6.208, 6.077, 11.176], [7.86, 4.992, 8.202], [8.038, 2.604, 7.383], [4.868, 5.3, 11.048], [3.978, 0.631, 5.801], [2.709, 4.539, 6.257], [9.272, 6.279, 10.054], [2.589, 7.017, 10.931], [3.137, 3.019, 6.554], [5.168, 0.045, 8.098], [8.206, 8.943, 8.425], [1.205, 9.844, 9.669], [0.126, 0.5, 6.184], [1.202, 4.577, 5.665], [2.591, 0.856, 7.97], [2.79, 2.419, 12.13], [9.595, 8.329, 7.847], [6.825, 8.054, 6.108], [3.627, 6.122, 11.781], [2.78, 1.459, 6.469], [4.356, 1.855, 10.061], [8.992, 4.563, 5.863], [10.123, 6.784, 11.375], [10.44, 6.802, 5.872], [5.068, 1.274, 12.568], [10.389, 5.257, 6.345], [1.106, 9.385, 11.226], [3.793, 6.082, 8.482], [10.311, 8.447, 11.449], [9.306, 3.674, 10.082], [5.563, 10.267, 12.19], [3.939, 5.173, 5.369], [8.042, 10.459, 7.86], [7.034, 8.044, 7.736], [0.086, 0.824, 7.796], [4.993, 6.322, 7.439], [9.786, 8.22, 6.231], [7.77, 4.099, 6.853], [8.172, 9.253, 10.005], [9.235, 4.966, 9.072], [5.271, 0.586, 9.6], [6.305, 4.276, 6.194], [5.329, 0.082, 6.475], [9.247, 2.779, 11.451], [7.97, 1.132, 6.748], [10.423, 5.112, 7.98], [2.41, 8.488, 11.601], [2.417, 6.793, 16.889], [10.083, 3.525, 20.934], [5.763, 7.021, 24.6], [1.922, 7.14, 20.654], [9.475, 8.746, 19.146], [2.248, 1.955, 18.623], [1.753, 10.484, 20.777], [7.679, 4.94, 19.39], [8.526, 1.77, 22.837], [1.806, 8.766, 24.226], [4.392, 0.018, 23.126], [4.625, 8.491, 18.79], [9.64, 3.52, 23.126], [5.976, 5.44, 20.499], [5.804, 5.264, 22.644], [9.884, 6.936, 21.008], [5.128, 5.027, 18.66], [10.297, 3.657, 17.195], [8.205, 7.016, 24.652], [2.953, 0.017, 24.65], [3.277, 5.268, 22.838], [7.489, 6.823, 17.451], [0.512, 7.019, 24.598], [4.959, 3.589, 20.92], [5.763, 3.517, 24.601], [0.555, 8.766, 22.641], [2.954, 3.517, 24.654], [1.805, 5.267, 24.226], [8.204, 0.017, 24.65], [7.058, 8.766, 24.227], [9.678, 0.054, 20.926], [1.806, 1.765, 24.226], [4.605, 6.899, 20.946], [0.554, 5.268, 22.64], [6.528, 7.345, 14.856], [0.695, 8.826, 20.453], [2.335, 5.314, 18.972], [3.276, 1.769, 22.837], [8.528, 8.767, 22.837], [8.525, 5.268, 22.836], [6.696, 4.706, 17.252], [3.89, 1.526, 16.213], [1.671, 8.747, 18.696], [2.216, 3.46, 20.668], [8.204, 3.519, 24.653], [5.804, 1.759, 22.644], [2.996, 7.386, 18.848], [0.553, 1.758, 22.642], [1.023, 5.156, 17.293], [8.099, 5.188, 15.536], [7.056, 1.766, 24.228], [5.593, 8.74, 20.469], [5.877, 1.584, 20.489], [1.034, 5.246, 20.658], [1.025, 1.759, 20.541], [8.806, 6.859, 19.262], [4.391, 3.518, 23.13], [3.621, 3.505, 19.09], [2.954, 7.017, 24.651], [5.804, 8.765, 22.643], [3.961, 5.525, 14.867], [9.642, 0.018, 23.125], [7.056, 5.267, 24.228], [3.276, 8.767, 22.836], [0.513, 3.519, 24.596], [4.392, 7.019, 23.127], [5.764, 0.018, 24.599], [0.512, 0.018, 24.598], [3.896, 8.336, 15.577], [9.163, 3.431, 18.908], [7.743, 3.166, 17.493], [9.642, 7.018, 23.124], [10.043, 6.682, 17.092], [5.053, 9.182, 13.279], [5.57, 8.928, 15.106], [3.77, 3.439, 15.396], [4.955, 2.057, 18.862], [7.082, 7.258, 20.285], [7.821, 2.018, 19.939], [1.215, 5.208, 15.226], [5.536, 3.763, 15.918], [7.309, 5.353, 13.022], [2.525, 6.709, 14.972], [6.979, 10.195, 20.164], [1.165, 1.709, 15.78], [8.648, 0.26, 19.285], [10.262, 5.303, 19.092], [2.262, 0.863, 16.994], [10.212, 1.628, 18.986], [8.59, 6.991, 15.869], [4.666, 0.018, 21.036], [10.011, 3.323, 14.704], [1.157, 6.272, 11.005], [2.952, 3.954, 17.029]]}, "structure_after_r2SCAN": {"cell_angstrom": [10.5, 10.5, 30.0], "elements": "O O O O Si O O Si O O O Si O O Si O O Si O O O O O O O O O O Si O Si O Si O O Si O Si O O O O Si O Si O O Si O O Si Si Si O O Si O O O O O Si Si O Si Si O Si Si Si O O O O O O O O O O O Hf Hf O Hf Hf O O O O O O O O O O O O O Hf O Hf O Hf O O O Hf O O O O Hf O O O O O Hf O Hf O Hf Hf Hf Hf Hf Hf Hf Hf O O O Hf Hf O O Hf O O O Hf O Hf O O Te Te O O O O O Sr Te O O Te O Te O Te O Sr O O", "tags": "1011110101001111001100110100100110001000100101010101011100000001010010011121111122212121112221212222221212111222111122121121111121221222222211121111111111111111111111", "positions_angstrom": [[1.328, 1.931, 9.985], [8.316, 8.392, 5.525], [5.004, 3.832, 11.8], [1.228, 0.269, 12.095], [1.44, 1.804, 11.591], [8.322, 3.144, 12.566], [6.318, 6.711, 5.346], [4.353, 2.378, 11.578], [1.421, 1.264, 5.6], [6.821, 1.058, 9.916], [6.534, 1.057, 6.025], [5.37, 5.598, 6.038], [5.038, 9.906, 10.724], [4.317, 4.958, 9.537], [7.932, 0.177, 10.724], [0.267, 2.755, 12.155], [9.181, 1.003, 5.666], [1.27, 0.757, 8.897], [7.265, 10.311, 12.17], [9.192, 1.158, 10.892], [0.269, 9.429, 5.801], [5.67, 9.144, 5.833], [9.563, 6.246, 12.782], [3.174, 7.266, 9.394], [2.613, 5.385, 7.641], [6.253, 6.057, 11.1], [7.86, 4.992, 8.202], [8.038, 2.604, 7.383], [4.902, 5.301, 11.011], [3.978, 0.631, 5.801], [2.709, 4.539, 6.257], [9.304, 6.25, 10.098], [2.625, 7.036, 10.927], [3.137, 3.019, 6.554], [5.168, 0.045, 8.098], [8.206, 8.943, 8.425], [1.194, 9.845, 9.673], [0.126, 0.5, 6.184], [1.202, 4.577, 5.665], [2.591, 0.856, 7.97], [2.826, 2.421, 12.112], [9.595, 8.329, 7.847], [6.825, 8.054, 6.108], [3.684, 6.15, 11.771], [2.78, 1.459, 6.469], [4.374, 1.837, 10.041], [8.992, 4.563, 5.863], [10.166, 6.778, 11.404], [10.44, 6.802, 5.872], [5.116, 1.298, 12.543], [10.389, 5.257, 6.345], [1.129, 9.389, 11.228], [3.793, 6.082, 8.482], [10.345, 8.442, 11.486], [9.328, 3.648, 10.029], [5.639, 10.29, 12.193], [3.939, 5.173, 5.369], [8.042, 10.459, 7.86], [7.034, 8.044, 7.736], [0.086, 0.824, 7.796], [4.993, 6.322, 7.439], [9.786, 8.22, 6.231], [7.77, 4.099, 6.853], [8.18, 9.234, 10.007], [9.235, 4.966, 9.072], [5.303, 0.576, 9.596], [6.305, 4.276, 6.194], [5.329, 0.082, 6.475], [9.275, 2.745, 11.379], [7.97, 1.132, 6.748], [10.423, 5.112, 7.98], [2.448, 8.51, 11.589], [2.927, 6.55, 16.582], [10.662, 3.238, 20.541], [6.376, 6.744, 24.218], [2.526, 6.887, 20.286], [10.059, 8.49, 18.782], [2.784, 1.725, 18.225], [2.346, 10.236, 20.423], [8.255, 4.675, 18.996], [9.139, 1.493, 22.456], [2.419, 8.49, 23.845], [5.005, -0.259, 22.746], [5.26, 8.211, 18.428], [10.252, 3.243, 22.745], [6.564, 5.178, 20.128], [6.417, 4.987, 22.262], [10.487, 6.662, 20.625], [5.685, 4.787, 18.309], [10.924, 3.382, 16.879], [8.818, 6.739, 24.271], [3.566, -0.26, 24.269], [3.89, 4.991, 22.457], [7.998, 6.656, 17.119], [1.125, 6.742, 24.217], [5.55, 3.31, 20.545], [6.376, 3.24, 24.22], [1.168, 8.489, 22.26], [3.566, 3.24, 24.273], [2.418, 4.99, 23.845], [8.817, -0.26, 24.269], [7.671, 8.489, 23.846], [10.277, -0.194, 20.529], [2.419, 1.488, 23.845], [5.205, 6.633, 20.574], [1.167, 4.991, 22.259], [7.034, 7.385, 14.555], [1.303, 8.572, 20.076], [2.92, 5.055, 18.621], [3.889, 1.492, 22.456], [9.141, 8.49, 22.456], [9.138, 4.992, 22.455], [7.246, 4.5, 16.899], [4.344, 1.313, 15.808], [2.299, 8.51, 18.348], [2.8, 3.187, 20.31], [8.817, 3.242, 24.272], [6.417, 1.482, 22.263], [3.613, 7.134, 18.486], [1.166, 1.482, 22.261], [1.59, 4.927, 16.935], [8.534, 5.079, 15.21], [7.669, 1.489, 23.847], [6.219, 8.467, 20.1], [6.457, 1.315, 20.094], [1.626, 4.998, 20.28], [1.596, 1.488, 20.148], [9.392, 6.596, 18.869], [5.004, 3.242, 22.749], [4.18, 3.237, 18.722], [3.566, 6.74, 24.27], [6.417, 8.488, 22.262], [4.54, 5.372, 14.576], [10.255, -0.259, 22.744], [7.669, 4.99, 23.847], [3.889, 8.49, 22.456], [1.126, 3.242, 24.215], [5.004, 6.742, 22.746], [6.377, -0.258, 24.218], [1.125, -0.259, 24.217], [4.461, 8.084, 15.567], [9.736, 3.165, 18.526], [8.366, 2.984, 17.027], [10.255, 6.741, 22.744], [10.51, 6.39, 16.733], [5.2, 9.221, 13.32], [6.011, 8.87, 15.022], [4.315, 3.242, 15.029], [5.519, 1.794, 18.48], [7.684, 6.973, 19.927], [8.387, 1.749, 19.492], [1.777, 5.044, 14.871], [6.082, 3.537, 15.564], [7.306, 5.27, 12.964], [3.093, 6.535, 14.674], [7.594, 9.927, 19.779], [1.617, 1.534, 15.364], [9.242, -0.024, 18.875], [10.843, 5.045, 18.726], [2.701, 0.677, 16.557], [10.77, 1.33, 18.574], [9.087, 6.86, 15.514], [5.28, -0.257, 20.652], [10.202, 3.172, 14.565], [1.201, 6.282, 11.041], [3.509, 3.729, 16.659]]}, "run_times": ["melt and quench of 2 cells with the learned potential PET-MAD, 64 runs (166 atoms): 2,461 to 4,590 s each on 4 vCPUs (AMD EPYC, Intel Xeon).", "r²SCAN relaxation, 128 runs (166 atoms): 135 to 1,340 s each on 16 vCPUs (AMD EPYC, Intel Xeon).", "HSE06 single point, 3 runs (166 atoms): 553 to 999 s each on 16 vCPUs (AMD EPYC, Intel Xeon)."]}